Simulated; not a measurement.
{"formula": "SrYScTe4", "space_group": "P2/m", "property": "effective masses", "method": {"name": "r²SCAN+rVV10 without spin–orbit coupling or phonons, as the bare bands' conductivity masses, averaged over each edge's carriers at 300 K", "program": "The DFT code and BoltzTraP2 26.3.1", "known_error": "In our tests against HSE06 with spin–orbit coupling, r²SCAN's mean masses were 8% off for the electrons of 12 semiconductors and 13% off for the holes of nine, which were mostly too light."}, "notes": ["A carrier's mass is the harmonic mean over directions.", "The distance to the next band is the least at one k-point, among the states within 0.1 eV of the edge.", "Spin–orbit coupling on its heavy atoms can change the masses markedly.", "The remaining notes are on the crystal's structure and ground state.", "Without spin–orbit coupling, a narrow gap in r²SCAN+rVV10 of a compound of Sb, Te, Hg or Tl can be too wide as well as too narrow.", "With spin–orbit coupling a gap in r²SCAN+rVV10 is usually too narrow, so it needn't be nearer the real one than the gap without."], "values": {"electron_mass_mₑ": 0.48, "electron_masses_by_direction_mₑ": {"along b": 0.3, "along [101]": 0.38, "at 3° from [10−1]": 4.1}, "electron_density_of_states_mass_mₑ": 0.74, "effective_density_of_conduction_states_at_300_K_per_cm3": 1.6e+19, "conduction_bottom_at": "Γ", "distance_to_the_next_conduction_band_eV": 0.84, "hole_mass_mₑ": 0.37, "hole_masses_by_direction_mₑ": {"along a": 0.21, "along b": 0.4, "normal to the ab plane": 1.2}, "hole_density_of_states_mass_mₑ": 0.45, "effective_density_of_valence_states_at_300_K_per_cm3": 7.5e+18, "valence_top_at": "Γ", "distance_to_the_next_valence_band_eV": 0.04}, "structure": {"cell": {"a": 7.324, "b": 4.351, "c": 7.895, "beta": 107.87}, "sites": [["Sr", "1a", 0, 0, 0], ["Y", "1f", 0, 0.5, 0.5], ["Sc", "1g", 0.5, 0, 0.5], ["Te", "2m", 0.2576, 0, 0.729], ["Te", "2n", 0.2764, 0.5, 0.2731]], "relaxed_in": "r²SCAN+rVV10", "starting_structure": "a calculated one, made by putting other elements into a structure from the Materials Project or the Crystallography Open Database and relaxing it with the learned potential PET-OMat"}, "ground_state": {"method": "r²SCAN+rVV10", "program": "dft", "energy_above_hull_meV_per_atom": 36, "magnetic_order": "none"}, "run_times": {"this_property": ["r²SCAN+rVV10 single point with band energies, 5 runs (7 atoms, 100 k-points): from 8 s (bands at 72 k-points) to 14 s (bands at 320 k-points) on 16 vCPUs (AMD EPYC), summing to 59 s.", "BoltzTraP2, band interpolation and Boltzmann transport (7 atoms, 5 bands, 540 irreducible k-points): 7 s on 4 vCPUs (Intel Xeon).", "Together these used 16 vCPU-minutes."]}}